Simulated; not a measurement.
{"formula": "WCoB", "space_group": "Pnma", "property": "Seebeck coefficient against doping and temperature", "of": {"carriers": "electrons"}, "method": {"name": "Boltzmann equation at a constant relaxation time, on r²SCAN's bands with spin–orbit coupling", "program": "The DFT code and BoltzTraP2 26.3.1", "known_error": "In our tests on six undoped semimetals at 300 K, it had the wrong sign in four, and missed the measured coefficients by 9 to 177 μV/K. In later tests with the DFT code on ScAs and WSi₂, whose bands overlap by over 1 eV, it had the right signs, and missed their small coefficients by up to 7 μV/K. Our only test on a doped crystal whose bands overlap by over 0.1 eV in r²SCAN was Cu₃SbSe₄, which is really a semiconductor, and there it missed measured coefficients by up to 340 μV/K."}, "notes": ["BoltzTraP2 interpolated the bands from 827 k-points that symmetry leaves distinct, and misses further points near the edges by about 2 meV.", "Each mass is that of one parabolic band with as many electrons and the same conductivity or Seebeck coefficient. Those are of the electrons alone, and count the undoped crystal's own among them.", "The values without an axis are for grains of all orientations side by side.", "While one sign of carrier conducts, the coefficient depends on how the relaxation time changes with energy, and not on its length. The second set of values has scattering in proportion to the density of states, which in doped crystals missed measurements by more, nearly always falling short, and sometimes had the wrong sign. Among undoped semimetals it had the measured sign in CoSi, NbP, NbAs, TaAs and ScAs, but on r²SCAN's bands not in Fe₂VAl.", "Doping only moves the Fermi level in the static crystal's bands, which is crude at 10²¹ per cm³. Phonon drag and polarons are left out, and whether the crystal can be so doped or so heated isn't calculated."], "caution": "Some of these results are doubtful; see the notes after them.", "structure": {"cell": {"a": 5.696, "b": 3.232, "c": 6.572}, "sites": [["W", "4c", 0.027, 0.25, 0.1748], ["Co", "4c", 0.1425, 0.25, 0.5583], ["B", "4c", 0.2707, 0.25, 0.8748]], "relaxed_in": "r²SCAN", "starting_structure": "a measured one from the Crystallography Open Database"}, "values": {"net_doping_per_cm3": [1e+18, 1e+19, 1e+20, 1e+21], "seebeck_coefficient_microvolt_per_K": {"300 K": [-5, -5, -5, -9], "600 K": [-10, -10, -11, -19], "900 K": [-11, -11, -12, -22]}, "seebeck_coefficient_with_scattering_by_density_of_states_microvolt_per_K": {"300 K": [-2, -2, -1, 8], "600 K": [-8, -8, -7, 3], "900 K": [-11, -11, -10, -4]}, "seebeck_coefficient_by_axis_microvolt_per_K": {"a": {"300 K": [-11, -11, -12, -22], "600 K": [-18, -18, -20, -36], "900 K": [-20, -21, -22, -36]}, "b": {"300 K": [-10, -10, -10, -10], "600 K": [-16, -16, -17, -20], "900 K": [-17, -17, -17, -23]}, "c": {"300 K": [10, 10, 10, 7], "600 K": [10, 9, 9, 2], "900 K": [8, 8, 7, -3]}}, "conductivity_over_relaxation_time_1e18_per_ohm_m_s": {"300 K": [66, 66, 66, 69], "600 K": [69, 69, 69, 72], "900 K": [75, 75, 75, 77]}, "conductivity_over_relaxation_time_by_axis_1e18_per_ohm_m_s": {"a": {"300 K": [46, 46, 46, 52], "600 K": [52, 52, 52, 57], "900 K": [60, 60, 60, 64]}, "b": {"300 K": [99, 99, 99, 110], "600 K": [100, 100, 100, 110], "900 K": [110, 110, 110, 110]}, "c": {"300 K": [54, 54, 54, 50], "600 K": [55, 55, 54, 53], "900 K": [58, 58, 58, 57]}}, "undoped_seebeck_coefficient_microvolt_per_K": {"300 K": -5, "600 K": -10, "900 K": -11}, "undoped_seebeck_coefficient_with_scattering_by_density_of_states_microvolt_per_K": {"300 K": -2, "600 K": -8, "900 K": -11}, "undoped_seebeck_coefficient_by_axis_microvolt_per_K": {"a": {"300 K": -11, "600 K": -18, "900 K": -20}, "b": {"300 K": -10, "600 K": -16, "900 K": -17}, "c": {"300 K": 10, "600 K": 10, "900 K": 8}}, "undoped_conductivity_over_relaxation_time_1e18_per_ohm_m_s": {"300 K": 66, "600 K": 69, "900 K": 75}, "undoped_conductivity_over_relaxation_time_by_axis_1e18_per_ohm_m_s": {"a": {"300 K": 46, "600 K": 52, "900 K": 60}, "b": {"300 K": 99, "600 K": 100, "900 K": 110}, "c": {"300 K": 54, "600 K": 55, "900 K": 58}}, "undoped_carriers_of_each_sign_per_cm3": {"300 K": 1.1e+21, "600 K": 1.3e+21, "900 K": 1.7e+21}, "fermi_level_above_the_conduction_band_bottom_eV": {"300 K": [0.24, 0.24, 0.24, 0.29], "600 K": [0.24, 0.24, 0.24, 0.29], "900 K": [0.24, 0.24, 0.25, 0.28]}, "conductivity_mass_in_electron_masses": {"300 K": [0.88, 0.88, 0.89, 1.0], "600 K": [1.0, 1.0, 1.0, 1.1], "900 K": [1.2, 1.2, 1.2, 1.3]}, "seebeck_mass_in_electron_masses": {"300 K": [1.7, 1.7, 1.7, 1.9], "600 K": [1.9, 1.9, 1.9, 2.0], "900 K": [2.1, 2.1, 2.1, 2.2]}, "highest_power_factor_over_relaxation_time_1e10_W_per_m_K2_s": {"300 K": 0.56, "600 K": 2.5, "900 K": 3.6}, "doping_at_that_power_factor_per_cm3": {"300 K": 1e+21, "600 K": 1e+21, "900 K": 1e+21}, "seebeck_coefficient_at_that_power_factor_microvolt_per_K": {"300 K": -9, "600 K": -19, "900 K": -22}, "overlap_of_these_bands_eV": 0.61}, "ground_state": {"method": "r²SCAN", "program": "dft", "energy_above_hull_meV_per_atom": 0, "magnetic_order": "none"}, "notes_on_the_results": {"notes": ["The undoped crystal's own electrons and holes change the coefficient by 10 μV/K or more up to 10²¹ per cm³ at 300 K, up to 10²¹ at 600 K and up to 10²¹ at 900 K, and the second set's often at heavier doping and lower temperature too. Those values hang on the overlap, and on giving electrons and holes the same relaxation time. r²SCAN can close a real gap. HSE06 gives these bands no gap.", "The bands have an overlap of 0.61 eV, against an overlap of 0.66 eV without spin–orbit coupling. A narrow gap or an overlap can change much with the method, and these results with it.", "Within 0.3 eV of their bottom, the conduction bands have minima at a point near k = (0.35, 0, 0.45) (4 valleys). Here k is in the reciprocal axes of the conventional cell. Valleys with a barrier of under 15 meV between them count as one.", "If the real crystal has a gap, even HSE06 may leave it too narrow or closed, since the structure was relaxed without one, which can move the bonds that set it.", "The undoped values hang on the overlap, and the coefficient above all on the assumption that electrons and holes have the same relaxation time.", "The highest power factor is sought among the dopings of 10¹⁷ to 10²¹ per cm³ that give the coefficient the carriers' own sign, and leave the Fermi level within 0.5 eV of the overlap. At 300, 600 and 900 K it is still rising at one of those limits. At 300, 600 and 900 K its coefficient is under 100 μV/K in size, so the carriers' own conduction of heat would leave a poor thermoelectric."]}, "run_times": {"this_property": ["r²SCAN+SOC single point with band energies, 6 runs (12 atoms, 450 k-points): from 27 s (bands at 69 k-points) to 59 s (bands at 240 k-points) on 16 vCPUs (AMD EPYC), summing to 4.1 min.", "BoltzTraP2, band interpolation and Boltzmann transport (12 atoms, 15 bands, 827 irreducible k-points): 44 s on 4 vCPUs (AMD EPYC).", "BoltzTraP2, band interpolation and search for valleys (12 atoms, 15 bands, 827 irreducible k-points): 33 s on 4 vCPUs (AMD EPYC).", "Together these used 70 vCPU-minutes."]}}